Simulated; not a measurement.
{"material": "amorphous Sb₃₂Te₆₂Se₆", "family": "selector and phase-change alloys", "design": {"base": "Te", "second": "Se", "second_percent": 6, "third": "Sb", "third_percent": 32, "fourth": null, "fourth_percent": 0}, "nominal_atomic_percent": {"Sb": 32.0, "Se": 6.0, "Te": 62.0}, "method": "One cell of this glass, which learned potentials quenched from the melt and DFT then relaxed. One cell's values scatter about the glass's. The melts were cooled under a load, which was chosen to bring six trial glasses near their measured densities. So fast a quench leaves more disorder than a real glass has, and the composition may really crystallise or unmix. The cells were relaxed in r²SCAN+rVV10 at one k-point, without spin, first by VASP and then more tightly by our DFT code, which moved this cell's atoms by up to 0.17 Å. The density, the neighbours, the spectrum and HSE06's levels are our DFT code's, of the cells as it left them. The moduli, the formation energy and any dielectric constant are VASP's, of the cells as VASP had left them. A cell counts as relaxed if no force is over 0.15 eV/Å. A learned potential proposes how the ions follow a strain or a field, and directions in which it slides are pinned. That can leave one cell's modulus a fifth too high. The moduli are Voigt's averages, an upper bound. Neighbours are counted within 0.4 Å of the sum of their covalent radii but not across four-membered rings, and their means are over the atoms. The mean bond length averages each kind of bond's median. The formation energy is from the elements' crystals and molecules, whose runs had their own cutoff and k-meshes, with no correction. The electrons' responses are plain r²SCAN's. The spectrum is our DFT code's, of independent electrons on a 2×2×2 mesh, with the empty bands raised by HSE06's shift. Tauc's line is fitted where α is 100,000 to 400,000 per cm. The index is at 1550 nm, from that spectrum alone. The index leaves out the defects' absorption, below the Tauc gap or under 0.25 eV in r²SCAN. From that cut up to the foot of the range of Tauc's fit, or to 0.2 eV above the cut if that is higher, ε₂ is capped by a curve of Tauc's form, (1 − cut/E)², which is scaled to meet the spectrum there, so that ε₂ falls to zero with no step. That shape is a choice. The cut, and the share of ε₂ that the cap keeps, are the whole glass's. A nearly gapless cell's index can be a fifth from the others'. The gap between a cell's HSE06 levels is left out where its gap at Γ in r²SCAN+rVV10 is under 0.25 eV, as such a cell may have a lower state with spin.", "check_against_measurements": {"summary": "Against measurements on chalcogenide films and glasses, this method's mean error, and its root-mean-square error in a change, were: density 3% low and 4% (32 cases, and 1 with no value); Young's modulus 14% low and 20% (32 cases); index 7% high and 11% (18 cases); dielectric constant κ 4% high and 24% (8 cases, and 2 with no value); Tauc gap 22% low and 29% (27 cases). Over amorphous materials of all sorts, they were 1% high and 2% for 50 bond lengths, and 1% high and 13% for 53 coordination numbers. Between like materials the Tauc gap did no better than predicting no change. There were too few cases to judge dielectric constant κ. No formation energy or thermal conductivity was compared. The check didn't have the cap on the spectrum, or our DFT code's relaxation, spectra and levels, so the errors with those are untested.", "properties": {"density": {"bar": "met", "least_change_taken_as_resolved": "10%"}, "Young's modulus": {"bar": "missed, with an error in a change of 20%, against a bar of 13% and 44% for predicting no change", "least_change_taken_as_resolved": "22%"}, "refractive index": {"bar": "missed, with an error in a change of 11%, against a bar of 3.5% and 22% for predicting no change", "least_change_taken_as_resolved": "13%"}, "mean bond length": {"bar": "missed, with an error in a change of 2.7% among films, against a bar of 2% and 22% for predicting no change", "least_change_taken_as_resolved": "4%"}, "mean coordination number": {"bar": "missed, with an error in a change of 13% (15% among films), against a bar of 10% and 69% for predicting no change", "least_change_taken_as_resolved": "17%"}}, "failed": {"Tauc gap, between like materials": "an error in a change of 29%, against a bar of 9% and 24% for predicting no change"}}, "atoms_in_the_cell": {"Sb": 32, "Se": 6, "Te": 62}, "density_g_per_cm3": 5.777, "youngs_modulus_gpa": null, "mean_coordination": 2.64, "mean_bond_length_angstrom": 2.876, "formation_energy_ev_per_atom": 0.003, "refractive_index": 4.842, "tauc_gap_ev": 0.679, "bulk_modulus_gpa": null, "shear_modulus_gpa": null, "hse06_gap_between_levels_at_gamma_ev": null, "failures": ["It gave no response to a field. As VASP had left it, its gap in r²SCAN is under 0.25 eV, which is too narrow for a finite field."], "structure_from_the_learned_potential": {"cubic_cell_side_angstrom": 15.044, "positions_angstrom": {"Sb": [[5.216, 3.95, 5.483], [4.474, 5.442, 1.427], [3.773, 0.784, 12.885], [13.006, 2.673, 9.648], [4.522, 6.887, 8.428], [10.326, 6.364, 8.593], [10.903, 9.785, 0.482], [3.994, 7.73, 4.681], [14.437, 8.603, 13.137], [8.926, 11.977, 11.953], [12.977, 9.581, 7.7], [4.568, 2.901, 9.327], [11.701, 14.859, 12.944], [6.942, 2.754, 12.653], [11.362, 10.426, 4.14], [8.05, 6.953, 14.47], [11.531, 2.811, 5.916], [6.523, 10.77, 7.521], [0.319, 7.433, 9.899], [4.687, 14.118, 5.326], [0.05, 1.003, 5.895], [0.196, 14.082, 14.027], [7.582, 12.097, 1.354], [8.723, 14.675, 6.756], [2.719, 10.595, 5.978], [10.407, 11.456, 8.284], [3.367, 6.973, 12.535], [6.652, 1.612, 2.234], [13.534, 2.883, 14.08], [10.943, 5.417, 11.924], [10.306, 4.024, 1.418], [5.149, 11.164, 13.107]], "Se": [[5.879, 6.388, 3.428], [14.281, 3.357, 5.122], [4.889, 11.508, 4.842], [6.489, 12.734, 11.522], [4.224, 1.965, 6.877], [6.181, 1.243, 10.513]], "Te": [[4.363, 3.829, 12.977], [0.772, 2.735, 8.307], [2.076, 13.328, 6.608], [4.772, 12.339, 0.647], [7.218, 14.086, 3.535], [9.798, 4.793, 4.279], [3.241, 9.546, 1.612], [10.81, 12.232, 2.034], [13.014, 0.065, 0.459], [12.727, 4.933, 7.898], [6.521, 4.873, 8.3], [1.208, 10.737, 3.43], [0.974, 6.601, 14.376], [13.734, 4.738, 11.777], [12.277, 6.489, 4.247], [13.36, 11.602, 5.712], [2.272, 5.454, 10.173], [7.149, 9.897, 3.084], [0.324, 8.038, 7.138], [8.458, 9.771, 9.458], [2.976, 13.06, 9.38], [7.342, 4.346, 0.606], [9.051, 2.515, 7.682], [5.09, 7.881, 14.916], [13.103, 12.195, 12.55], [8.118, 10.092, 13.951], [10.613, 7.939, 6.224], [5.829, 8.126, 10.974], [1.818, 9.376, 11.676], [9.338, 13.883, 14.056], [13.183, 8.833, 2.156], [6.215, 0.42, 14.235], [12.708, 0.396, 7.317], [13.249, 4.93, 1.681], [2.227, 0.816, 0.295], [2.07, 7.089, 2.58], [6.529, 8.057, 6.546], [2.815, 5.679, 6.205], [10.578, 2.728, 13.596], [1.644, 13.422, 2.768], [9.98, 1.208, 1.811], [11.584, 8.001, 10.49], [7.588, 6.053, 11.723], [9.754, 14.013, 9.352], [14.703, 1.116, 12.143], [11.123, 0.402, 4.257], [6.146, 14.04, 7.789], [14.367, 10.562, 0.158], [14.147, 14.456, 3.5], [9.196, 8.243, 2.24], [10.02, 2.563, 10.321], [4.03, 2.57, 3.141], [2.215, 0.952, 9.832], [11.107, 6.704, 14.475], [0.391, 3.458, 2.594], [2.947, 12.929, 12.412], [9.083, 11.689, 5.809], [15.005, 11.062, 9.086], [7.775, 2.622, 4.701], [4.022, 10.322, 9.049], [1.429, 3.525, 14.808], [13.605, 13.219, 9.978]]}}, "structure_relaxed_by_dft": {"cubic_cell_side_angstrom": 15.226, "positions_angstrom": {"Sb": [[5.235, 3.957, 5.584], [4.428, 5.705, 1.477], [3.957, 0.856, 12.614], [13.275, 2.593, 9.761], [4.642, 6.988, 8.535], [10.848, 6.643, 9.013], [11.04, 9.937, 0.517], [4.271, 7.886, 4.725], [14.496, 8.234, 13.62], [9.056, 12.147, 12.184], [13.223, 9.87, 7.7], [4.348, 2.897, 9.429], [11.964, 14.747, 13.136], [6.897, 3.292, 13.237], [11.282, 10.581, 4.265], [8.215, 7.059, 14.578], [11.639, 2.808, 5.996], [6.615, 10.686, 7.602], [15.155, 7.316, 9.866], [4.776, 14.289, 5.334], [15.222, 1.015, 5.982], [0.349, 14.259, 14.31], [7.622, 12.3, 1.278], [8.742, 15.002, 6.98], [2.848, 10.753, 5.837], [10.521, 11.65, 8.364], [3.432, 7.161, 12.582], [6.715, 1.686, 2.442], [13.929, 2.754, 14.257], [11.095, 4.998, 12.128], [10.613, 4.123, 1.402], [5.277, 11.331, 13.155]], "Se": [[6.002, 6.4, 3.438], [14.255, 3.318, 5.179], [5.033, 11.721, 4.758], [6.644, 12.977, 11.714], [4.133, 2.015, 6.952], [5.908, 1.295, 10.851]], "Te": [[4.275, 4.344, 12.849], [0.73, 2.758, 8.586], [2.171, 13.432, 6.603], [4.804, 12.448, 0.531], [7.313, 14.258, 3.517], [10.069, 4.892, 4.367], [3.343, 9.746, 1.552], [10.879, 12.338, 2.073], [13.208, 15.16, 0.455], [12.991, 4.932, 8.094], [6.427, 4.757, 8.538], [1.261, 10.853, 3.438], [1.259, 6.449, 14.552], [13.962, 4.646, 11.98], [12.482, 6.563, 4.362], [13.394, 11.792, 5.593], [2.384, 5.791, 10.139], [7.358, 10.131, 3.126], [0.272, 8.231, 7.204], [8.614, 9.921, 9.571], [3.132, 12.914, 9.341], [7.428, 4.523, 0.643], [9.074, 2.511, 8.026], [5.123, 7.974, 15.088], [13.13, 12.157, 12.697], [8.083, 10.273, 14.094], [11.012, 8.037, 6.4], [6.064, 8.133, 11.121], [0.864, 9.426, 11.632], [9.466, 14.118, 14.224], [13.306, 8.981, 2.067], [6.035, 0.867, 14.576], [12.848, 0.365, 7.414], [13.456, 5.081, 1.706], [2.27, 0.632, 0.467], [2.233, 7.303, 2.678], [6.804, 8.03, 6.576], [2.906, 6.005, 6.326], [10.802, 2.759, 13.894], [1.559, 13.594, 2.593], [10.06, 1.328, 1.932], [12.213, 8.517, 10.518], [7.901, 6.169, 11.828], [9.76, 14.139, 9.492], [15.057, 1.015, 12.314], [11.253, 0.47, 4.312], [6.147, 14.218, 7.825], [14.697, 10.47, 0.133], [14.367, 14.658, 3.594], [9.29, 8.375, 2.206], [10.076, 2.414, 10.64], [4.1, 2.538, 3.266], [2.098, 0.607, 9.657], [11.096, 6.756, 14.529], [0.156, 3.307, 2.582], [3.145, 13.268, 12.383], [9.164, 11.872, 5.881], [15.164, 11.643, 8.946], [7.861, 2.722, 4.893], [4.111, 10.211, 9.147], [1.516, 3.331, 15.166], [13.356, 13.264, 10.093]]}}, "structure_as_vasp_had_left_it": {"cubic_cell_side_angstrom": 15.216, "positions_angstrom": {"Sb": [[5.206, 3.947, 5.587], [4.345, 5.734, 1.506], [3.984, 0.88, 12.69], [13.321, 2.622, 9.739], [4.638, 6.965, 8.545], [10.851, 6.657, 8.981], [11.024, 9.881, 0.476], [4.211, 7.878, 4.775], [14.413, 8.306, 13.582], [9.063, 12.102, 12.15], [13.228, 9.843, 7.648], [4.427, 2.923, 9.476], [11.969, 14.752, 13.087], [6.918, 3.234, 13.184], [11.324, 10.518, 4.21], [8.133, 7.059, 14.606], [11.668, 2.865, 5.969], [6.602, 10.705, 7.598], [15.111, 7.256, 9.812], [4.783, 14.302, 5.374], [0.058, 1.039, 5.945], [0.375, 14.284, 14.281], [7.64, 12.289, 1.306], [8.776, 14.893, 6.94], [2.812, 10.774, 5.874], [10.523, 11.566, 8.364], [3.293, 7.124, 12.552], [6.684, 1.671, 2.438], [13.867, 2.783, 14.272], [11.025, 4.97, 12.087], [10.473, 4.097, 1.388], [5.266, 11.318, 13.17]], "Se": [[5.94, 6.412, 3.461], [14.36, 3.384, 5.211], [5.02, 11.715, 4.81], [6.648, 12.961, 11.729], [4.191, 1.986, 7.003], [5.98, 1.305, 10.904]], "Te": [[4.286, 4.264, 12.846], [0.804, 2.722, 8.556], [2.153, 13.476, 6.606], [4.801, 12.452, 0.559], [7.317, 14.237, 3.552], [9.964, 4.877, 4.332], [3.34, 9.791, 1.587], [10.877, 12.303, 2.042], [13.201, 15.168, 0.44], [13.045, 4.98, 8.075], [6.474, 4.771, 8.531], [1.26, 10.908, 3.426], [1.166, 6.522, 14.612], [13.902, 4.684, 11.982], [12.486, 6.487, 4.233], [13.39, 11.796, 5.563], [2.342, 5.706, 10.141], [7.331, 10.115, 3.135], [0.297, 8.192, 7.15], [8.576, 9.888, 9.592], [3.098, 12.95, 9.354], [7.391, 4.489, 0.672], [9.15, 2.464, 7.942], [5.059, 7.953, 15.064], [13.176, 12.174, 12.628], [8.103, 10.253, 14.113], [11.019, 8.009, 6.368], [5.976, 8.152, 11.12], [0.964, 9.33, 11.616], [9.511, 14.044, 14.226], [13.302, 8.949, 2.076], [6.119, 0.797, 14.581], [12.863, 0.416, 7.354], [13.393, 5.036, 1.695], [2.288, 0.712, 0.423], [2.176, 7.349, 2.704], [6.769, 8.017, 6.588], [2.871, 5.93, 6.335], [10.746, 2.727, 13.864], [1.597, 13.648, 2.568], [10.002, 1.285, 1.913], [12.221, 8.535, 10.5], [7.83, 6.184, 11.847], [9.797, 14.084, 9.48], [15.029, 1.08, 12.3], [11.263, 0.508, 4.309], [6.178, 14.188, 7.862], [14.619, 10.541, 0.126], [14.379, 14.706, 3.547], [9.27, 8.358, 2.216], [10.147, 2.372, 10.578], [4.053, 2.495, 3.303], [2.14, 0.62, 9.773], [11.04, 6.729, 14.522], [0.253, 3.437, 2.628], [3.143, 13.247, 12.396], [9.169, 11.803, 5.876], [15.186, 11.565, 8.926], [7.856, 2.733, 4.892], [4.103, 10.225, 9.144], [1.473, 3.418, 15.126], [13.427, 13.281, 10.023]]}}, "notes_on_the_results": {"why_null": "Values of hse06_gap_between_levels_at_gamma_ev that aren't known to be sound are left out. Values of youngs_modulus_gpa, bulk_modulus_gpa and shear_modulus_gpa that aren't known to be sound are left out."}, "run_times": ["melt and quench on a learned NEP in LAMMPS, and an anneal on PET-MAD-S 1.6, 6 runs (100 atoms): 766 to 1,105 s each on 4 vCPUs (AMD EPYC, Intel Xeon).", "r²SCAN+rVV10 relaxation in our DFT code, 6 runs (100 atoms): 135 to 804 s each on 8 vCPUs (AMD EPYC, Intel Xeon).", "r²SCAN optical spectrum and HSE06 levels in our DFT code, 6 runs (100 atoms): 134 to 193 s each on 16 vCPUs (AMD EPYC)."]}